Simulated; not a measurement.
{"formula": "Ba3InRhO6", "space_group": "R-3c", "property": "electric field gradients and quadrupole couplings", "method": {"name": "r²SCAN", "program": "dft", "known_error": "In our tests on 74 crystals, 83 quadrupole couplings of various elements lay typically 10% from the measured ones, and within 25% four times in five, though small ones can be far off."}, "notes": ["The gradients are for atoms at rest. Vzz is the tensor's principal value of largest size. A coupling is the size of eQVzz/h, for the isotope's tabulated quadrupole moment Q (Stone, IAEA, INDC(NDS)-0833, 2021).", "Spin–orbit coupling is left out, which can move the gradients at and beside In. In our tests it moved some heavy elements' by next to nothing, and Bi's in Bi₂Se₃ by over half.", "The remaining notes are on the crystal's structure and ground state.", "The gap of an oxide of Zn, Cd, In or tetravalent Sn in r²SCAN is often half the real one."], "caution": "Some of these results are doubtful; see the notes after them.", "structure": {"cell": {"a": 10.16, "c": 11.635}, "sites": [["Ba", "18e", 0.3678, 0, 0.25], ["In", "6a", 0, 0, 0.25], ["Rh", "6b", 0, 0, 0], ["O", "36f", 0.018, 0.1647, 0.3843]], "relaxed_in": "r²SCAN", "starting_structure": "a guess, made by putting other elements into another crystal's structure, and relaxing or resizing it with learned potentials"}, "values": {"sites": {"Ba": {"Vzz_1e21_V_per_m2": 11.7, "asymmetry": 0.26, "isotope": "137Ba", "quadrupole_coupling_size_MHz": 67.0, "highest_NQR_line_MHz": 33.9}, "In": {"Vzz_1e21_V_per_m2": -9.36, "asymmetry": 0.0, "Vzz_axis": "along c", "isotope": "115In", "quadrupole_coupling_size_MHz": 175, "highest_NQR_line_MHz": 29.1}, "Rh": {"Vzz_1e21_V_per_m2": 2.98, "asymmetry": 0.0}, "O": {"Vzz_1e21_V_per_m2": -6.49, "asymmetry": 0.89, "isotope": "17O", "quadrupole_coupling_size_MHz": 4.02, "highest_NQR_line_MHz": 1.08}}}, "ground_state": {"method": "r²SCAN", "program": "dft", "energy_above_hull_meV_per_atom": 0, "magnetic_order": "none"}, "notes_on_the_results": {"notes": ["By Löwdin's projections, In's p orbital along the axis of Vzz holds 0.45 electrons, and the two across it 0.42 each on average. These counts move charge from anions to cations, so they compare only between sites with like neighbours, and to about 0.03 electron. In our tests an imbalance of under 0.2 electron followed the gradient poorly.", "Where the asymmetry is near 1, Vzz's sign and axis say little."]}, "run_times": {"this_property": ["r²SCAN single point with electric field gradients (22 atoms, 128 k-points): 18 s on 4 vCPUs (AMD EPYC).", "r²SCAN single point (22 atoms, 128 k-points): 24 s on 4 vCPUs (AMD EPYC).", "Together these used 2.8 vCPU-minutes."]}}